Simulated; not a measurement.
{"formula": "Y6Au2N", "space_group": "P2_1/c", "property": "Mössbauer parameters", "of": {"nucleus": "197Au"}, "method": {"name": "r²SCAN", "program": "dft", "known_error": "Those of linear gold(I) were 11 to 38% too small, and those of square-planar gold(III) up to 1.9 mm/s off, most of all where the measured one is near zero."}, "notes": ["Spin–orbit coupling is left out, which can move the gradients at and beside Au. In our tests it moved some heavy elements' by next to nothing, and Bi's in Bi₂Se₃ by over half.", "The line was fitted to shifts from −1.47 to +2.45 mm/s, so one outside that range may be further off."], "structure": {"cell": {"a": 6.644, "b": 6.914, "c": 11.683, "beta": 124.2}, "sites": [["Y", "4e", 0.1374, 0.0208, 0.2416], ["Y", "4e", 0.2525, 0.7162, 0.0527], ["Y", "4e", 0.3389, 0.2032, 0.0532], ["Au", "4e", 0.2786, 0.0616, 0.7504], ["N", "2a", 0, 0, 0]], "relaxed_in": "r²SCAN", "starting_structure": "a calculated one from the Alexandria database"}, "values": {"sites": {"Au": {"isomer_shift_mm_per_s": null, "quadrupole_splitting_mm_per_s": 1.27, "Vzz_1e21_V_per_m2": 11.8, "asymmetry": 0.34, "Vzz_axis": "at 42° to its shortest bond (to Y)"}}}, "ground_state": {"method": "r²SCAN", "program": "dft", "energy_above_hull_meV_per_atom": 18, "magnetic_order": "none"}, "notes_on_the_results": {"notes": ["The parameters are for atoms at rest. Velocities are for the γ ray of 77.3 keV. The splitting has the sign of eQVzz, for the ground level's tabulated quadrupole moment Q of +547 mb (Stone, IAEA, INDC(NDS)-0833, 2021).", "At Au the isomer shift comes out as +6.42 mm/s.", "By Löwdin's projections in the DFT code, Au's d orbitals hold 9.50 electrons, and dxy + dx²−y² − (dxz + dyz)/2 − dz² is −0.01, with z along the axis of Vzz. These counts move charge from anions to cations, so they compare only between sites with like neighbours, and to about 0.03 electron. A positive imbalance makes Vzz more positive, but uneven p orbitals, which aren't counted, often outweigh it.", "The isomer shift is against a source in Pt, from the density at the nucleus by a straight line that is fitted to the measured shifts of 12 sites. It misses those by nearly a fifth of their range, so the shift isn't given as a value."]}, "run_times": {"this_property": ["r²SCAN single point with electric field gradients (18 atoms, 420 k-points): 96 s on 16 vCPUs (Intel Xeon).", "r²SCAN single point with electric field gradients on a coarser k-mesh as a check (18 atoms, 216 k-points): 87 s on 4 vCPUs (Intel Xeon).", "r²SCAN single point (18 atoms, 216 k-points): 45 s on 16 vCPUs (Intel Xeon).", "Together these used 43 vCPU-minutes."]}}